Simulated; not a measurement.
{"formula": "CaPtZn", "space_group": "P6_3/mmc", "property": "plasma frequency and Fermi velocity", "method": {"name": "r²SCAN", "program": "The DFT code and BoltzTraP2 26.3.1", "known_error": "In our tests on 28 metals, its plasma frequencies missed the measured ones by 13% in the median and were mostly too high, most of all in the magnets Fe and FeSn, at 1.7 and 2.6 times the measured."}, "notes": ["BoltzTraP2 interpolated the bands from 2197 irreducible k-points. The sums over the Fermi surface are at 300 K, without spin–orbit coupling. The plasma frequency is Drude's, unscreened. All electrons are taken to have one mean free path λ, which isn't calculated. Correlations that make electrons heavier are left out."], "caution": "The crystal's structure or ground state is in some doubt; see the notes after the results.", "structure": {"cell": {"a": 4.333, "c": 7.65}, "sites": [["Ca", "2a", 0, 0, 0], ["Pt", "2c", "1/3", "2/3", 0.25], ["Zn", "2d", "1/3", "2/3", 0.75]], "relaxed_in": "r²SCAN", "starting_structure": "a calculated one from the Open Quantum Materials Database"}, "values": {"plasma_frequency_eV": 5.67, "rms_fermi_velocity_1e5_m_per_s": 8.52, "resistivity_times_mean_free_path_1e-16_ohm_m2": 13.6, "lowest_plasma_frequency_eV": 4.48, "highest_plasma_frequency_eV": 6.18, "resistivity_times_mean_free_path_along_best_axis_1e-16_ohm_m2": 11.7, "resistivity_times_mean_free_path_along_worst_axis_1e-16_ohm_m2": 20.6}, "ground_state": {"method": "r²SCAN", "program": "dft", "energy_above_hull_meV_per_atom": 61, "magnetic_order": "none"}, "notes_on_the_results": {"notes": ["The plasma frequency is 6.18 eV in the ab plane and 4.48 along c, with a root mean square of 5.67. On their own k-mesh, these sums have 0.35 states per eV and atom at the Fermi level.", "The resistivity times λ is 11.7 × 10⁻¹⁶ Ω m² in the ab plane and 20.6 along c, with a harmonic mean of 13.6.", "The remaining notes are on the crystal's structure and ground state.", "The crystal lies 61 meV per atom above another structure of this formula, one built by analogy with a form of CaPdZn, in space group Pnma."]}, "run_times": {"this_property": ["r²SCAN single point with band energies, 2 runs (6 atoms, 405 k-points): 10 s (bands at 64 k-points) and 31 s (bands at 135 k-points) on 4 vCPUs (Intel Xeon).", "r²SCAN single point with band energies, 7 runs (6 atoms, 405 k-points): from 6 s (bands at 336 k-points) to 22 s (bands at 2,197 k-points) on 16 vCPUs (Intel Xeon), summing to 79 s.", "BoltzTraP2, band interpolation and Boltzmann transport, 5 runs (6 atoms, 5 bands): from 11 s (64 irreducible k-points) to 55 s (2,197 irreducible k-points) on 4 vCPUs (AMD EPYC), summing to 1.8 min.", "Together these used 31 vCPU-minutes."]}}